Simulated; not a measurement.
{"formula": "NaBaP3O9", "space_group": "P2_12_12_1", "property": "the gap and the moments in a hybrid functional", "method": {"name": "a hybrid functional, starting from the crystal as relaxed in r²SCAN", "program": "dft", "settings": {"hybrid": "r2SCANh"}, "run_in": "r²SCANh", "as_run": ["The DFT code calculated the crystal as relaxed in r²SCAN, with no atom moved, in r²SCANh, which has 10% exact exchange at every range, with the rest of exchange and correlation from r²SCAN."], "in_general": "Bands and any moments are made self-consistent in the hybrid from the ground state's magnetic order, with atoms held and without spin–orbit coupling. The less a crystal screens, the more exact exchange it needs. In our tests against 125 nonmagnetic solids' measured gaps, HSE06 was mostly nearer where PBE0 gave under 5 eV, which averaged 0.5 too wide. PBE0 was nearer above. Beyond 6.5 eV both fell short. The DFT code gives the levels and the moments, and our own scripts find the band edges among them."}, "notes": ["The DFT code calculated the crystal as relaxed in r²SCAN, with no atom moved, in r²SCANh, which has 10% exact exchange at every range, with the rest of exchange and correlation from r²SCAN."], "values": {"band_gap_by_r²SCANh_in_eV": 7.23}, "structure": {"cell": {"a": 5.773, "b": 11.09, "c": 12.32}, "sites": [["Na", "4a", 0.102, 0.0245, 0.3647], ["Ba", "4a", 0.0965, 0.3925, 0.4176], ["P", "4a", 0.09, 0.2996, 0.6854], ["P", "4a", 0.1022, 0.6512, 0.6438], ["P", "4a", 0.115, 0.9121, 0.6292], ["O", "4a", 0.0106, 0.0611, 0.9275], ["O", "4a", 0.0218, 0.999, 0.5481], ["O", "4a", 0.0846, 0.1805, 0.7593], ["O", "4a", 0.0816, 0.4028, 0.7766], ["O", "4a", 0.1062, 0.7785, 0.58], ["O", "4a", 0.1224, 0.8038, 0.8846], ["O", "4a", 0.1576, 0.062, 0.1807], ["O", "4a", 0.169, 0.3741, 0.1943], ["O", "4a", 0.1845, 0.6931, 0.1271]], "relaxed_in": "r²SCAN", "starting_structure": "a measured one from the Crystallography Open Database"}, "notes_on_the_results": {"notes": ["Band gap (r²SCANh): 7.23 eV, direct, at Γ. The valence bands are as high at a point near k = (0.38, 0.17, 0.06), to within 0.01 eV. r²SCAN's own gap is 6.32 eV, and direct. Here k is in the reciprocal axes of the conventional cell."]}, "run_times": {"this_calculation": ["r²SCANh single point with band energies (56 atoms, 8 k-points, bands at 5 k-points): 3.3 min on 32 vCPUs (Intel Xeon)."]}}